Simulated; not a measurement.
{"formula": "Ag3Cr(PO4)2", "space_group": "C2/m", "property": "effective masses", "method": {"name": "r²SCAN+U without spin–orbit coupling or phonons, as the bare bands' conductivity masses, averaged over each edge's carriers at 300 K", "program": "The DFT code and BoltzTraP2 26.3.1"}, "notes": ["A carrier's mass is the harmonic mean over directions.", "The distance to the next band is the least at one k-point, among the states within 0.1 eV of the edge.", "The masses are averaged over magnetic domains.", "The moments are held in their order, which a real crystal may have lost at 300 K. Another order, even of nearly the same energy, can halve or double a heavy mass.", "These masses can depend strongly on the U, and with the same U two codes differed by a quarter in one of our tests. Real carriers in such a crystal may hop as small polarons, which are left out.", "The remaining notes are on the crystal's structure and ground state.", "In our tests on oxides, the gap in r²SCAN with a U missed measured ones by 0.5 eV on average, and was about as often too wide as too narrow.", "r²SCAN+U can choose the wrong magnetic order, or give one to a crystal that really has none."], "caution": "Some of these results are doubtful; see the notes after them.", "values": {"electron_mass_mₑ": 0.63, "electron_masses_by_direction_mₑ": {"along c": 0.55, "normal to the bc plane": 0.6, "along b": 0.78}, "electron_density_of_states_mass_mₑ": 0.61, "effective_density_of_conduction_states_at_300_K_per_cm3": 1.2e+19, "distance_to_the_next_conduction_band_of_its_spin_eV": 0.79, "hole_mass_mₑ": 5.1, "hole_masses_by_direction_mₑ": {"at 4° from [10−1]": 3.2, "along b": 7.0, "at 4° from [101]": 7.5}, "hole_density_of_states_mass_mₑ": 6.6, "effective_density_of_valence_states_at_300_K_per_cm3": 4.3e+20, "distance_to_the_next_valence_band_of_its_spin_eV": 0.01}, "structure": {"cell": {"a": 8.503, "b": 5.314, "c": 7.382, "beta": 95.52}, "sites": [["Ag", "2a", 0, 0, 0], ["Ag", "4i", 0.3463, 0, 0.8354], ["Cr", "2c", 0, 0, 0.5], ["P", "4i", 0.3355, 0, 0.3034], ["O", "4i", 0.2239, 0, 0.4514], ["O", "4i", 0.2454, 0, 0.1117], ["O", "8j", 0.0549, 0.265, 0.6864]], "relaxed_in": "r²SCAN+U (U = 1 eV on Cr)", "starting_structure": "a guess, made by putting other elements into another crystal's structure, and relaxing or resizing it with learned potentials"}, "ground_state": {"method": "r²SCAN+U", "program": "dft", "energy_above_hull_meV_per_atom": 3, "magnetic_order": "antiferromagnetic"}, "notes_on_the_results": {"notes": ["The magnetic cell is twice as large as the crystal's primitive cell. That folds the bands, so the next band can be the same one, brought from another wavevector."], "on_the_method": {"known_error": "We have no test on magnets or on bands as narrow as its holes', whose masses depend strongly on the functional and the U, and whose real carriers often hop as small polarons."}}, "run_times": {"this_property": ["r²SCAN+U single point with band energies, 6 runs (28 atoms, 128 k-points, spin-polarised): from 39 s (bands at 1 k-point) to 1.7 min (bands at 291 k-points) on 16 vCPUs (AMD EPYC), summing to 7.6 min.", "BoltzTraP2, band interpolation and Boltzmann transport (28 atoms, 10 bands, 564 irreducible k-points): 10 s on 4 vCPUs (AMD EPYC).", "Together these used 2.0 vCPU-hours."]}}